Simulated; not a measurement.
{"formula": "SrCa3Ni8", "space_group": "R3m", "property": "magnetic ground state among collinear orders", "method": {"name": "r²SCAN", "program": "dft", "known_error": "On metals of V to Ni other than oxides and halides in our tests, it told rightly whether a magnet has a net moment or is an antiferromagnet in 82 of 96, made strong magnets' net moments 14% too large on average, and gave moments to 13 of 22 that have no magnetic order. Its competing phases and elements may have used any of our builds. Put on one zero, their energies agreed within 0.13 meV per atom in nine of ten, but about one magnetic run in fifty ended in another state."}, "notes": ["The moments are spins alone, and a site's is that within a sphere whose radius is about 0.4 of its atom's shortest bond.", "A label such as Ni1 counts that element's sites, in the structure's order.", "Moments that are too large can reverse the polarisation's sign, as they do in iron.", "In our tests r²SCAN made most magnetic metals' net moments too large, a few by over half. A weak moment can be several times too large, and even a large one may not be real."], "caution": "Some of these results are doubtful; see the notes after them.", "structure": {"cell": {"a": 5.075, "c": 24.914}, "sites": [["Sr", "3a", 0, 0, 0], ["Ca", "3a", 0, 0, 0.1258], ["Ca", "3a", 0, 0, 0.4998], ["Ca", "3a", 0, 0, 0.6238], ["Ni", "3a", 0, 0, 0.3117], ["Ni", "3a", 0, 0, 0.8127], ["Ni", "9b", 0.1662, 0.8338, 0.3975], ["Ni", "9b", 0.168, 0.832, 0.8942]], "relaxed_in": "r²SCAN", "starting_structure": "a calculated one from the Alexandria database"}, "values": {"magnetic_order": "ferromagnetic", "kind_of_order_is_decided_in_this_method": false, "net_moment_μB_per_formula_unit": 1.44, "magnetisation_T": 0.091, "site_moments_μB": {"Ni1": 0.21, "Ni2": 0.25, "Ni3": 0.23, "Ni4": 0.23}, "spin_polarisation_at_fermi_level_percent": -17, "list_of_orders": [{"order": "parallel spins", "energy_meV_per_magnetic_atom": 0}, {"order": "no moments", "energy_meV_per_magnetic_atom": 3.4}]}, "ground_state": {"method": "r²SCAN", "program": "dft", "energy_above_hull_meV_per_atom": 47}, "notes_on_the_results": {"notes": ["By their coarse meshes of k-points, the list's energies can be several meV off.", "The polarisation is averaged over about 0.1 eV, and is negative since it favours the minority spin.", "The magnetic order is undecided, since the lowest states are too close to rank with confidence. One of them has no moments, and the values are for another. DFT often gives a metal weak moments that the real one lacks, so this one's may not be real.", "This is the lowest state found from nine collinear starts. The list's distances and energies, per Ni, are from rougher runs with fewer k-points, on the structure relaxed from parallel spins. With the full k-points, and relaxed only where that promised a gain, the best other state lies 2.3 meV per Ni higher."]}}